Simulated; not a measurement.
{"formula": "Ca5Pd4Zn", "space_group": "P4/mmm", "property": "optical response and colour of a metal", "method": {"name": "r²SCAN", "program": "dft", "known_error": "In our tests on 21 metals, its reflectance near 633 nm missed the measured one by 4 percentage points in the median, but by 19 to 28 in copper, TiN and AuAl₂, and in an earlier test by 38 in VN."}, "notes": ["The spectrum is that of independent particles, without local fields or spin–orbit coupling. The free electrons' damping isn't calculated, but taken as 0.1 eV. The transitions between bands are smeared by 0.1 eV, and their lifetimes, which would smooth peaks and dips, are left out.", "A reflectance is a flat surface's at normal incidence, and the colour is that of its mirror reflection in daylight. They and ε are means over polarisations. The film is free-standing and has that mean ε, and the sunlight is AM1.5G. The sphere is far smaller than the wavelength, and a value for a range is a mean over photon energy.", "The lowest plasmon is taken as the first energy at which ε₁ rises through zero with an ε₂ under 2, or under 5 if that zero is sharp. The strongest peak of energy loss can lie far higher. Over 8 eV ε₁ often grazes zero, so the plasmon can be many eV wide, and another zero could have counted. Its energy hasn't been tested against measurement."], "structure": {"cell": {"a": 3.55, "c": 17.478}, "sites": [["Ca", "1a", 0, 0, 0], ["Ca", "2g", 0, 0, 0.1957], ["Ca", "2g", 0, 0, 0.392], ["Pd", "2h", 0.5, 0.5, 0.0986], ["Pd", "2h", 0.5, 0.5, 0.2943], ["Zn", "1d", 0.5, 0.5, 0.5]], "relaxed_in": "r²SCAN", "starting_structure": "a calculated one from the Alexandria database"}, "values": {"unscreened_plasma_energy_of_free_electrons_eV": 4.58, "least_unscreened_plasma_energy_over_polarisations_eV": 3.96, "polarisation_of_plasmon_and_onset": "across c", "lowest_plasmon_eV": 9.75, "interband_onset_eV": null, "reflectance_percent": {"450 nm": 53, "550 nm": 65, "633 nm": 75, "650 nm": 76}, "permittivity_at_633_nm": {"ε1": -11, "ε2": 6.8}, "interband_ε2": {"0.5 eV": 33, "0.75 eV": 56, "1 eV": 62, "1.25 eV": 34, "1.5 eV": 15, "2 eV": 6.4, "3 eV": 4.1, "5 eV": 3.6}, "plasmonic_quality_−ε1/ε2_at_633_nm": 1.6, "colour_CIELAB": {"L*": 85, "a*": 1, "b*": 12, "C*": 12}, "sunlight_absorbed_by_an_opaque_piece_percent": 29, "daylight_through_a_10_nm_film_percent": 48, "width_of_hyperbolic_range_eV": 0.0, "absorption_of_a_small_sphere_in_water_um2_per_um3": {"400 to 700 nm": 42, "700 to 1350 nm": 3.1}, "mean_interband_ε2_from_800_to_2500_nm": 43}, "ground_state": {"method": "r²SCAN", "program": "dft", "energy_above_hull_meV_per_atom": 80, "magnetic_order": "none"}, "notes_on_the_results": {"notes": ["The free electrons' plasma energy is 4.58 eV (4.9 across c and 4.0 along c). The plasmon is given for light polarised across c, where the crystal conducts best. That polarisation's ε₁ first rises through zero at 0.75 eV, but with an ε₂ of 43 that is too damped to count as a plasmon. The lowest zero that is sharp, or has little loss, is the plasmon at 9.75 eV.", "Up to 8 eV, the mean ε₂ of the transitions between bands has local peaks of 72 at 0.9 eV and 5.1 at 6.1 eV. For light polarised across c, the ε₂ of the transitions between bands is already over 1 at 0.3 eV, the lowest energy that is looked at, so no onset is given. A clear window, in which it stays under 1 just above the plasmon, is looked for only where the plasmon lies under 5 eV.", "At 633 nm, depending on the polarisation, it reflects 77% across c and 70% along c, a contrast of 6 points by the unrounded values.", "Between 0.5 and 5 eV, a small sphere of it in water absorbs with its most prominent peak at 3.98 eV, where its cross-section for each volume is 72 μm² per μm³ and ε is −0.75 + 3.9i. The sphere's plasmon needs ε₁ near −3.5 and a small ε₂.", "From 0.47 eV to 0.75 eV, ε₁ is negative for one polarisation and positive for another, and that is the widest of several such stretches. But to count as hyperbolic it has to be larger in size than ε₂ in both, and no such range is 0.05 eV wide. Within that stretch it comes nearest at 0.65 eV, where ε is −11 + 38i across c and 21 + 74i along c."]}, "run_times": {"this_property": ["r²SCAN single point with independent-particle optics (10 atoms, 288 k-points, 177 bands, k·p interpolation between the k-points): 3.0 min on 4 vCPUs (AMD EPYC)."]}}